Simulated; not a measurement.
{"property": "hyperfine couplings of a paramagnetic defect, as ESR and ENDOR would see them", "host": "wurtzite GaN", "formula": "GaN", "defect": "B on a site of Ga next to an interstitial Be", "symbol": "B_Ga–Be_i", "charge": 1, "spin_S": "1/2", "method": "Every coupling is calculated by DFT, and not measured, in the plane-wave PAW program VASP 6.6.1 (a patched build), with the tensors as in Szász, Hornos, Marsman and Gali (Phys. Rev. B 88, 075202). Each is under its method's name: the screened hybrid HSE06; DD-PBE0, an unscreened hybrid with a share of 1/ε∞ = 0.184 of exact exchange (with ε∞ from r²SCAN in our DFT code); the meta-GGA r²SCAN; or the GGA PBEsol. With less exact exchange a trapped carrier tends to spread further. The cell has 156 sites, on r²SCAN's lattice from our DFT code, with one mean-value k-point, a cutoff of 405 eV and the PAW files B, Be_sv, Ga_d_GW and N. The starting structure and the spin came from an earlier search over sites, shapes and spins, in r²SCAN and HSE06 in our DFT code. HSE06 relaxed it at that spin, aiming at forces under 0.05 eV/Å. Each method was then made self-consistent at that one structure and spin, from HSE06's orbitals. To show the one k-point's error, which is probably smaller in the hybrids, PBEsol was also run on a 2×2×2 Monkhorst–Pack mesh. The contact term includes VASP's perturbative term for the core's polarisation at B and N, which VASP finds with a GGA's potential in every method. It leaves out the frozen core's polarisation at Ga. The calculation is scalar-relativistic, with no spin–orbit coupling, and so has no g shift and no orbital term. It has no vibrations either. Nuclear spins, moments and abundances are from EasySpin's table, after Stone (IAEA INDC(NDS)-0658 and 0650).", "lab_check": "For nuclei other than transition-metal guests' own, the method passed its check against 73 measured couplings of 45 centres: HSE06's median error in a coupling's size was 7%, with 65 within 30%. DD-PBE0's was 7%, r²SCAN's 10% and PBEsol's 19%. HSE06's median error in 16 measured quadrupole couplings' sizes was 8%, and 58 of 71 centres had the point group of their source's model. Signs weren't checked, and many of the measured values were read from abstracts or from others' tables. Another 8 measured centres have no finished calculation.", "known_error": "In tests in HSE06 on a few centres, the largest coupling of the atom with the most spin changed by up to 7% in a cell twice as large (5 centres, in SiC, AlN, Si₃N₄ and HfO₂), by up to 3% with a higher cutoff and finer grids (9 centres), and by under 1% when relaxed further (10). In the first two of those tests, weaker couplings changed by up to 11% and 6%. All of those were at the Γ point. For five more centres in smaller cells of InGaZnO₄, In₂O₃ and ZnO, three of them at a mean-value point, the higher cutoff and finer grids changed none by over 4%. In narrower gaps the spin reaches further, and the errors are larger: for Se⁺ in Si, in PBEsol, 512 sites on a mesh changed the nearest Si's coupling by about 20%, and a weaker one by over a factor of two. Each PAW file was tested on a few small radicals or free ions, against all-electron X2C in PySCF in the same functional, with the coupling's operator by our own code. Each isotope below has VASP's error in a for the worst test with s-like spin, and for the worst with pure p or d spin, whose a comes from polarisation alone, where there was such a test. Those errors are percentages of the all-electron HSE06 value, and a positive one lies on the side away from zero. With p or d spin, much of r²SCAN's and PBEsol's difference from HSE06 in a is this error in the core's treatment, so b and the atoms' spins compare the functionals more fairly. The field gradients weren't tested in that way. Quadrupole couplings of B, Zn, Ga, Ge and In may be somewhat off. Searching 61 defects again, with three times the random moves, found a lower state at 7 of their 183 stable charges (4%).", "definitions": "Couplings are for H = S·A·I, with the state's whole spin S, and include the sign of the isotope's magnetic moment. The isotropic part a is the contact term. The axial part b is half of the dipolar principal value of largest size, so an axial tensor has a + 2b along its axis and a − b across it. At g = 2, 28.0 MHz splits a line by 1 mT. Vzz is the electric field gradient's principal value of largest size, and η is |Vxx − Vyy|/|Vzz|. In the methods other than HSE06, b and Vzz are from the principal values whose axes lie nearest to HSE06's. An atom's spin is the net spin, in electrons, of all the space that is nearer to it than to any other atom, so a vacancy's is shared among its neighbours. The parts by angular momentum are those within its PAW sphere, which misses much of a diffuse orbital and can take in some of a neighbour's. Places are in Å from the defect's middle. They and the axes are in the Cartesian frame of the primitive cell below. A small v is a vacancy.", "notes": ["In the search this charge was never the lowest, at any Fermi level in the gap, so it would be seen only out of equilibrium, as after light or irradiation.", "The quadrupole coupling of Be may be somewhat too large, through its PAW file.", "In r²SCAN the a of Be is a little rough. "], "structure_in_HSE06": {"in_words": "One Be lies between the sites, with 4 N at 1.62 to 2.05 Å, 1 B at 1.89 Å and 3 Ga at 2.38 to 2.54 Å. One B lies 0.94 Å from a 4-fold site of Ga, with 3 N at 1.51 to 1.65 Å and 1 Be at 1.89 Å. Those two atoms are 1.89 Å apart.", "atoms_as_element_x_y_z_spin": ["Be 0.48 -0.28 -0.76 0.02", "B -0.48 0.28 0.76 0.50", "N 0.09 -0.05 2.12 0.02", "N 1.86 -1.08 -0.46 0.00", "N 0.21 1.41 -0.22 0.06", "N -1.11 -0.88 -0.22 0.06", "N 0.28 -0.16 -2.80 0.01", "Ga 1.98 -1.15 -2.39 0.00", "Ga -1.41 2.57 0.35 0.04", "Ga -2.93 -0.06 0.35 0.04", "Ga -1.38 -1.05 -2.30 0.01", "Ga 0.22 1.72 -2.30 0.01", "Ga -1.41 -1.04 2.93 0.00", "Ga 0.20 1.75 2.93 0.00"]}, "spin_on_all_atoms_by_element": {"HSE06": {"B": 0.5, "Be": 0.02, "Ga": 0.18, "N": 0.3}, "DD-PBE0": {"B": 0.49, "Be": 0.02, "Ga": 0.18, "N": 0.3}, "r²SCAN": {"B": 0.5, "Be": 0.02, "Ga": 0.18, "N": 0.3}, "PBEsol": {"B": 0.42, "Be": 0.02, "Ga": 0.21, "N": 0.34}, "PBEsol on the mesh": {"B": 0.42, "Be": 0.02, "Ga": 0.21, "N": 0.35}}, "isotopes": {"¹¹B": {"I": "3/2", "γ/2π_MHz/T": 13.663, "Q_barn": 0.04059, "natural_abundance_percent": 80.1, "tests_on_radicals": {"with s-like spin": {"all_electron_a_in_HSE06_MHz": 375, "VASP's_error_percent": {"HSE06": 1, "r²SCAN": 2, "PBEsol": 4}}, "with pure p spin": {"all_electron_a_in_HSE06_MHz": -22.0, "VASP's_error_percent": {"HSE06": 99, "r²SCAN": -81, "PBEsol": 5}}, "VASP's_error_in_b_in_HSE06_percent": 2}}, "⁹Be": {"I": "3/2", "γ/2π_MHz/T": -5.983, "Q_barn": 0.0529, "natural_abundance_percent": 100.0, "tests_on_radicals": {"with s-like spin": {"all_electron_a_in_HSE06_MHz": -180, "VASP's_error_percent": {"HSE06": 0, "r²SCAN": -8, "PBEsol": 1}}, "VASP's_error_in_b_in_HSE06_percent": -4}}, "⁶⁹Ga": {"I": "3/2", "γ/2π_MHz/T": 10.248, "Q_barn": 0.171, "natural_abundance_percent": 60.108, "tests_on_radicals": {"with s-like spin": {"all_electron_a_in_HSE06_MHz": 1783, "VASP's_error_percent": {"HSE06": -1, "r²SCAN": -3, "PBEsol": 0}}, "with pure p spin": {"all_electron_a_in_HSE06_MHz": -310, "VASP's_error_percent": {"HSE06": 22, "r²SCAN": 31, "PBEsol": 5}}, "VASP's_error_in_b_in_HSE06_percent": -2}}, "¹⁴N": {"I": "1", "γ/2π_MHz/T": 3.078, "Q_barn": 0.02044, "natural_abundance_percent": 99.632, "tests_on_radicals": {"with s-like spin": {"all_electron_a_in_HSE06_MHz": 127, "VASP's_error_percent": {"HSE06": 2, "r²SCAN": 13, "PBEsol": 5}}, "with pure p spin": {"all_electron_a_in_HSE06_MHz": 26.2, "VASP's_error_percent": {"HSE06": 6, "r²SCAN": 67, "PBEsol": 22}}, "VASP's_error_in_b_in_HSE06_percent": 3}}}, "about_the_shells": "No symmetry was imposed on the runs. The approximate point group has those of the crystal's operations that keep the nearby atoms within 0.07 Å (0.2 Å in a flexible network, if its bonds match), and the main spins and their couplings within 15%, in HSE06 or on a mesh if one was run. Spins and tensors are averaged over it, since the supercell and its k-point often have less symmetry than the defect. Where they split like nuclei by more than that, the group found is too low. A shell is the nuclei of one element that lie about as far from the defect's middle and whose principal values match within about 5% of the largest, by symmetry or by chance. Its values are their mean, and its place, neighbours and axis are those of one of them. Only the defect's own atoms, those with the most spin and the most strongly coupled are given, and none that lies nearly as close to the defect's image in the next cell. The values are for one frozen structure, whose spin can be gathered on fewer atoms than ESR finds. A real centre that hops or tunnels between like distortions shows their average, and one on another of the host's sites may differ.", "approximate_point_group": "Cs", "shells": [{"nucleus": "¹¹B", "count": 1, "role": "the defect's own and the one with the most spin in HSE06", "place_Å": "-0.48 0.28 0.76", "neighbours": "3 N at 1.51 to 1.65 Å and 1 Be at 1.89 Å", "spin_on_each_atom": {"HSE06": 0.502, "DD-PBE0": 0.491, "r²SCAN": 0.498, "PBEsol": 0.419, "PBEsol on the mesh": 0.417}, "spin_in_its_sphere_in_HSE06": {"s": 0.055, "p": 0.245}, "isotropic_a_MHz": {"HSE06": 238, "DD-PBE0": 232, "r²SCAN": 275, "PBEsol": 201, "PBEsol on the mesh": 199}, "core's_part_of_a_in_HSE06_MHz": -41.1, "axial_b_MHz": {"HSE06": 33.5, "DD-PBE0": 32.9, "r²SCAN": 34.1, "PBEsol": 27.8, "PBEsol on the mesh": 27.7}, "principal_values_in_HSE06_MHz": [305, 205, 204], "axis_of_b_in_HSE06": "0.84 -0.49 -0.23", "quadrupole_coupling_eQVzz/h_MHz": {"HSE06": 1.09, "DD-PBE0": 1.07, "r²SCAN": 1.12, "PBEsol": 0.9, "PBEsol on the mesh": 0.9}, "η_in_HSE06": 0.74}, {"nucleus": "⁹Be", "count": 1, "role": "the defect's own", "place_Å": "0.48 -0.28 -0.76", "from_the_nearest_atom_with_the_most_spin_Å": 1.89, "neighbours": "3 N at 1.62 to 1.80 Å, 1 B at 1.89 Å and 3 Ga at 2.38 to 2.54 Å", "spin_on_each_atom": {"HSE06": 0.023, "DD-PBE0": 0.024, "r²SCAN": 0.022, "PBEsol": 0.024, "PBEsol on the mesh": 0.023}, "spin_in_its_sphere_in_HSE06": {"p": 0.009}, "isotropic_a_MHz": {"HSE06": 0.47, "DD-PBE0": 0.36, "r²SCAN": 0.56, "PBEsol": 0.21, "PBEsol on the mesh": 0.21}, "axial_b_MHz": {"HSE06": -0.74, "DD-PBE0": -0.73, "r²SCAN": -0.74, "PBEsol": -0.64, "PBEsol on the mesh": -0.63}, "principal_values_in_HSE06_MHz": [1.31, 1.1, -1.01], "axis_of_b_in_HSE06": "-0.42 0.25 0.87", "quadrupole_coupling_eQVzz/h_MHz": {"HSE06": -1.25, "DD-PBE0": -1.24, "r²SCAN": -1.2, "PBEsol": -1.19, "PBEsol on the mesh": -1.19}, "η_in_HSE06": 0.51}, {"nucleus": "⁶⁹Ga", "count": 1, "place_Å": "1.76 -1.01 2.80", "from_the_nearest_atom_with_the_most_spin_Å": 3.29, "neighbours": "4 N at 1.94 to 2.04 Å", "spin_on_each_atom": {"HSE06": 0.034, "DD-PBE0": 0.034, "r²SCAN": 0.036, "PBEsol": 0.036, "PBEsol on the mesh": 0.036}, "spin_in_its_sphere_in_HSE06": {"s": 0.016, "p": 0.017}, "isotropic_a_MHz": {"HSE06": 311, "DD-PBE0": 325, "r²SCAN": 368, "PBEsol": 376, "PBEsol on the mesh": 369}, "axial_b_MHz": {"HSE06": 10.7, "DD-PBE0": 10.7, "r²SCAN": 10.9, "PBEsol": 9.99, "PBEsol on the mesh": 9.96}, "principal_values_in_HSE06_MHz": [332, 300, 300], "axis_of_b_in_HSE06": "0.82 -0.47 0.32", "quadrupole_coupling_eQVzz/h_MHz": {"HSE06": -14.0, "DD-PBE0": -14.1, "r²SCAN": -13.9, "PBEsol": -14.4, "PBEsol on the mesh": -14.4}, "η_in_HSE06": 0.85}, {"nucleus": "⁶⁹Ga", "count": 2, "place_Å": "-1.41 2.57 0.35", "from_the_nearest_atom_with_the_most_spin_Å": 2.5, "neighbours": "4 N at 1.93 to 2.08 Å", "spin_on_each_atom": {"HSE06": 0.037, "DD-PBE0": 0.037, "r²SCAN": 0.033, "PBEsol": 0.036, "PBEsol on the mesh": 0.035}, "spin_in_its_sphere_in_HSE06": {"s": -0.003, "p": 0.004, "d": 0.016}, "isotropic_a_MHz": {"HSE06": -66.4, "DD-PBE0": -61.3, "r²SCAN": -70.5, "PBEsol": -33.0, "PBEsol on the mesh": -34.5}, "axial_b_MHz": {"HSE06": 9.97, "DD-PBE0": 9.98, "r²SCAN": 9.58, "PBEsol": 9.43, "PBEsol on the mesh": 9.26}, "principal_values_in_HSE06_MHz": [-76.7, -76.1, -46.5], "axis_of_b_in_HSE06": "0.16 0.89 -0.44", "quadrupole_coupling_eQVzz/h_MHz": {"HSE06": 30.4, "DD-PBE0": 30.4, "r²SCAN": 29.6, "PBEsol": 30.2, "PBEsol on the mesh": 30.2}, "η_in_HSE06": 0.21}, {"nucleus": "⁶⁹Ga", "count": 2, "place_Å": "-1.36 4.50 2.91", "from_the_nearest_atom_with_the_most_spin_Å": 4.81, "neighbours": "4 N at 1.93 to 1.95 Å", "spin_on_each_atom": {"HSE06": 0.005, "DD-PBE0": 0.005, "r²SCAN": 0.006, "PBEsol": 0.006, "PBEsol on the mesh": 0.006}, "spin_in_its_sphere_in_HSE06": {"s": 0.003, "p": 0.003}, "isotropic_a_MHz": {"HSE06": 46.7, "DD-PBE0": 48.7, "r²SCAN": 52.5, "PBEsol": 57.5, "PBEsol on the mesh": 59.5}, "axial_b_MHz": {"HSE06": 2.18, "DD-PBE0": 2.18, "r²SCAN": 2.28, "PBEsol": 2.07, "PBEsol on the mesh": 2.05}, "principal_values_in_HSE06_MHz": [51.1, 44.5, 44.5], "axis_of_b_in_HSE06": "-0.02 0.98 0.18", "quadrupole_coupling_eQVzz/h_MHz": {"HSE06": 2.83, "DD-PBE0": 2.78, "r²SCAN": 2.77, "PBEsol": 2.49, "PBEsol on the mesh": 2.51}, "η_in_HSE06": 0.31}, {"nucleus": "⁶⁹Ga", "count": 2, "place_Å": "-1.29 -2.83 0.34", "from_the_nearest_atom_with_the_most_spin_Å": 3.25, "neighbours": "4 N at 1.93 to 2.04 Å", "spin_on_each_atom": {"HSE06": 0.007, "DD-PBE0": 0.007, "r²SCAN": 0.008, "PBEsol": 0.008, "PBEsol on the mesh": 0.008}, "spin_in_its_sphere_in_HSE06": {"s": 0.002, "p": 0.002, "d": 0.001}, "isotropic_a_MHz": {"HSE06": 35.4, "DD-PBE0": 38.3, "r²SCAN": 44.4, "PBEsol": 51.5, "PBEsol on the mesh": 48.9}, "axial_b_MHz": {"HSE06": 1.88, "DD-PBE0": 1.9, "r²SCAN": 1.98, "PBEsol": 1.8, "PBEsol on the mesh": 1.78}, "principal_values_in_HSE06_MHz": [39.1, 33.7, 33.3], "axis_of_b_in_HSE06": "0.43 0.71 -0.56", "quadrupole_coupling_eQVzz/h_MHz": {"HSE06": 18.3, "DD-PBE0": 18.3, "r²SCAN": 17.9, "PBEsol": 18.4, "PBEsol on the mesh": 18.4}, "η_in_HSE06": 0.68}, {"nucleus": "⁶⁹Ga", "count": 2, "place_Å": "0.22 1.72 -2.30", "from_the_nearest_atom_with_the_most_spin_Å": 3.45, "neighbours": "4 N at 1.91 to 2.11 Å and 1 Be at 2.54 Å", "spin_on_each_atom": {"HSE06": 0.006, "DD-PBE0": 0.007, "r²SCAN": 0.007, "PBEsol": 0.008, "PBEsol on the mesh": 0.008}, "spin_in_its_sphere_in_HSE06": {"s": 0.001, "p": 0.001, "d": 0.002}, "isotropic_a_MHz": {"HSE06": 25.0, "DD-PBE0": 28.0, "r²SCAN": 35.2, "PBEsol": 43.9, "PBEsol on the mesh": 43.2}, "axial_b_MHz": {"HSE06": 1.84, "DD-PBE0": 1.87, "r²SCAN": 1.99, "PBEsol": 1.87, "PBEsol on the mesh": 1.85}, "principal_values_in_HSE06_MHz": [28.7, 23.6, 22.7], "axis_of_b_in_HSE06": "0.57 -0.40 0.72", "quadrupole_coupling_eQVzz/h_MHz": {"HSE06": 40.8, "DD-PBE0": 40.7, "r²SCAN": 40.1, "PBEsol": 40.1, "PBEsol on the mesh": 40.1}, "η_in_HSE06": 0.26}, {"nucleus": "¹⁴N", "count": 2, "place_Å": "0.21 1.41 -0.22", "from_the_nearest_atom_with_the_most_spin_Å": 1.64, "neighbours": "1 B at 1.64 Å, 1 Be at 1.80 Å and 3 Ga at 2.04 to 2.11 Å", "spin_on_each_atom": {"HSE06": 0.056, "DD-PBE0": 0.056, "r²SCAN": 0.053, "PBEsol": 0.052, "PBEsol on the mesh": 0.053}, "spin_in_its_sphere_in_HSE06": {"s": 0.005, "p": 0.026}, "isotropic_a_MHz": {"HSE06": 16.4, "DD-PBE0": 16.4, "r²SCAN": 20.4, "PBEsol": 16.8, "PBEsol on the mesh": 17.2}, "core's_part_of_a_in_HSE06_MHz": -1.92, "axial_b_MHz": {"HSE06": 2.93, "DD-PBE0": 2.86, "r²SCAN": 2.84, "PBEsol": 2.41, "PBEsol on the mesh": 2.48}, "principal_values_in_HSE06_MHz": [22.2, 13.6, 13.3], "axis_of_b_in_HSE06": "0.86 -0.40 -0.32", "quadrupole_coupling_eQVzz/h_MHz": {"HSE06": 1.38, "DD-PBE0": 1.37, "r²SCAN": 1.39, "PBEsol": 1.3, "PBEsol on the mesh": 1.29}, "η_in_HSE06": 0.6}], "agreement_between_methods": {"about": "Each is against HSE06. The overlap is 1 − Σ|s − s′|/Σ(|s| + |s′|) over all atoms, and is 1 where their spins are the same. The counts and the mean are over the shells above that have a principal value of 5 MHz or more in HSE06, and the mean is of the changes' sizes, in the principal value whose axis lies nearest to that of HSE06's largest.", "DD-PBE0": {"overlap_of_the_atoms'_spins": 0.99, "shells_with_the_same_sign_of_a": "7 of 7", "same_strongest_shell": true, "mean_change_in_the_largest_principal_value_percent": 5}, "r²SCAN": {"overlap_of_the_atoms'_spins": 0.97, "shells_with_the_same_sign_of_a": "7 of 7", "same_strongest_shell": true, "mean_change_in_the_largest_principal_value_percent": 18}, "PBEsol": {"overlap_of_the_atoms'_spins": 0.9, "shells_with_the_same_sign_of_a": "7 of 7", "same_strongest_shell": true, "mean_change_in_the_largest_principal_value_percent": 30}}, "host_crystal": {"space_group": "P6_3mc", "primitive_cell_Å": ["3.1839 0.0000 0.0000", "-1.5920 2.7574 0.0000", "0.0000 0.0000 5.1846"], "supercell_matrix": [[3, -1, 1], [-2, -3, 2], [1, -2, -2]], "nearest_image_Å": 12.6}, "run_times": ["a rough start in PBEsol or PBEsol+U, an HSE06 relaxation, and the couplings in HSE06 and then in the three other methods, and in PBEsol on a mesh, in VASP (157 atoms): 27,251 s on 32 vCPUs (Intel Xeon)."]}